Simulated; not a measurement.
{"formula": "CuPdSe2", "space_group": "Pmna", "property": "relaxed structure and formation energy", "method": {"name": "r²SCAN", "program": "dft", "known_error": "On compounds other than oxides and halides in our tests, it missed measured formation enthalpies by 0.06 eV per atom and volumes by 1.6% on average. Its competing phases and elements may have used any of our builds. Put on one zero, their energies agreed within 0.13 meV per atom in nine of ten, but about one magnetic run in fifty ended in another state."}, "notes": ["A learned potential took the relaxation's first steps, and DFT finished it. No distortion of lower symmetry was looked for, except any that an order of spins or orbitals brings, so the crystal may be unstable against one.", "The hull is built from a list of measured and predicted phases of these elements, in the same method. Most of those were relaxed by a learned potential and then loosely by DFT, which in a few left the potential's cell as it was.", "In our tests the cohesive energies of 22 transition metals missed by 0.4 eV per atom on average, and a compound carries its elements' errors in proportion.", "The states at the Fermi level are averaged over about 0.1 eV.", "The formation energy is relative to fcc Cu, fcc Pd (ferromagnetic in r²SCAN, unlike the real metal; the moments lower that metal by about 10 meV per Pd atom) and trigonal Se.", "Our list of phases has no other structure of this formula, so none was compared."], "values": {"formation_energy_eV_per_atom": -0.261, "energy_above_hull_meV_per_atom": 35, "cohesive_energy_eV_per_atom": 3.52, "band_gap_eV": 0.0, "states_at_fermi_level_per_eV_per_atom": 0.29, "unenhanced_sommerfeld_coefficient_mJ_per_K2_per_mol_of_atoms": 0.69, "density_g_per_cm3": 6.36, "volume_Å3_per_atom": 21.39, "magnetic_order": "none", "dimensions_of_bonding": 3, "is_polar": false, "nearest_neighbours_Å": {"Cu–Se": 2.41, "Pd–Se": 2.45}, "neighbours": {"Cu": "4 Se at 2.41 Å [CuSe₄ square, angles 83 to 97°]", "Pd": "4 Se at 2.45 Å [PdSe₄ square, angles 81 to 99°]", "Se": "2 Cu at 2.41 Å and 2 Pd at 2.45 Å"}, "shortest_distances_of_other_pairs_Å": {"Cu–Pd": 3.67}, "lowest_mixture_of_other_formulas": [{"formula": "CuSe", "space_group": "P-3m1", "share_of_atoms": 0.5, "formation_energy_eV_per_atom": -0.203, "structure_is_from": "our own calculations"}, {"formula": "PdSe", "space_group": "P4_2/m", "share_of_atoms": 0.5, "formation_energy_eV_per_atom": -0.389, "structure_is_from": "the Materials Project"}], "energy_above_that_mixture_meV_per_atom": 35}, "structure": {"cell": {"a": 6.358, "b": 5.075, "c": 5.304}, "sites": [["Cu", "2a", 0, 0, 0], ["Pd", "2c", 0.5, 0.5, 0], ["Se", "4g", 0.25, 0.2423, 0.25]], "relaxed_in": "r²SCAN", "before_relaxation": {"source": "a calculated one, made by putting other elements into a structure from the Materials Project or the Crystallography Open Database and relaxing it with the learned potential PET-OMat", "space_group": "Pmna", "cell": {"a": 6.323, "b": 5.258, "c": 5.321}, "sites": [["Cu", "2a", 0, 0, 0], ["Pd", "2c", 0.5, 0.5, 0], ["Se", "4g", 0.25, 0.2434, 0.25]]}}, "notes_on_the_results": {"notes": ["Through its 4 Se, Cu shares edges with 2 Pd, and corners with 4 Cu (Cu–Se–Cu 119°) and 4 Pd. Through its 4 Se, Pd shares edges with 2 Cu, and corners with 4 Cu and 4 Pd (Pd–Se–Pd 115°).", "No lower state came from starting with parallel or opposed spins.", "Its electrons could fill whole bands, but these overlap the next by at least 1.83 eV."]}, "run_times": {"relaxation_and_ground_state": ["r²SCAN single point, 10 runs (8 atoms): from 9 s (54 k-points, spin-polarised) to 24 s (200 k-points, spin-polarised, light settings) on 4 vCPUs (AMD EPYC), summing to 2.7 min.", "r²SCAN single point, 4 runs (16 atoms, spin-polarised, light settings): from 16 s (96 k-points) to 20 s (5×5×5 k-mesh) on 16 vCPUs (AMD EPYC), summing to 73 s.", "r²SCAN relaxation (8 atoms, 200 k-points, 6 steps): 11 s on 16 vCPUs (AMD EPYC).", "r²SCAN single point with band energies (8 atoms, 240 k-points, bands at 250 k-points): 9 s on 16 vCPUs (AMD EPYC).", "Together these used 35 vCPU-minutes."]}}